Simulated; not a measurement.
{"formula": "Sr3In4Bi4", "space_group": "Immm", "property": "Bader charges", "method": {"name": "r²SCAN+rVV10, with Bader's analysis of the density", "program": "our DFT code", "known_error": "In our tests on over 100 crystals, our DFT code's and VASP's mean charges of an element differed by 0.01 e in the median, and by about 0.3 e at most, in perchlorates, where our DFT code's match a calculation with all the electrons."}, "notes": ["Sites are numbered by element in the order of the structure's list, and are given only where an element's atoms differ by 0.05 e or more.", "A Bader charge is not an oxidation state: in a salt it's usually smaller, and in an alloy it also counts how the atoms share the space.", "Our own script averages the atoms' charges, and gives any maximum of the density on a bond between two like atoms of a non-metal or metalloid to those atoms.", "Electrons between the atoms, as in an electride, count as an atom's unless the density has a maximum there.", "The values leave out spin–orbit coupling."], "structure": {"cell": {"a": 4.6, "b": 9.783, "c": 16.175}, "sites": [["Sr", "2a", 0, 0, 0], ["Sr", "4j", 0.5, 0, 0.3845], ["In", "8l", 0, 0.2895, 0.3186], ["Bi", "4h", 0, 0.219, 0.5], ["Bi", "4i", 0, 0, 0.2178]], "relaxed_in": "r²SCAN+rVV10", "starting_structure": "a calculated one from the Alexandria database"}, "values": {"mean_charges_e": {"Sr": 1.4, "In": -0.01, "Bi": -1.04}, "charges_of_unlike_sites_e": {"Bi1": -1.31, "Bi2": -0.76}, "mean_basin_volumes_Å3": {"Sr": 22.5, "In": 29.9, "Bi": 44.2}}, "ground_state": {"method": "r²SCAN+rVV10", "program": "our DFT code", "energy_above_hull_meV_per_atom": 67, "magnetic_order": "none"}, "run_times": {"this_property": ["Our DFT code, r²SCAN+rVV10 single point with Bader charges (11 atoms, 225 k-points): 16 s on 16 vCPUs (AMD EPYC)."]}}